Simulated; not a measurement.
{"formula": "Hf3CoN", "space_group": "Cmcm", "property": "magnetic ground state among collinear orders", "method": {"name": "r²SCAN", "program": "dft", "known_error": "On metals of V to Ni other than oxides and halides in our tests, it told rightly whether a magnet has a net moment or is an antiferromagnet in 82 of 96, made strong magnets' net moments 14% too large on average, and gave moments to 13 of 22 that have no magnetic order. Its competing phases and elements may have used any of our builds. Put on one zero, their energies agreed within 0.13 meV per atom in nine of ten, but about one magnetic run in fifty ended in another state."}, "notes": ["The moments are spins alone, and a site's is that within a sphere whose radius is about 0.4 of its atom's shortest bond.", "The values with spin–orbit coupling rest on a further run, with no atom moved and the spins started along c. All the others leave it out.", "The polarisation is averaged over about 0.1 eV.", "Moments that are too large can reverse the polarisation's sign, as they do in iron.", "In our tests r²SCAN made most magnetic metals' net moments too large, a few by over half. A weak moment can be several times too large, and even a large one may not be real."], "caution": "Some of these results are doubtful; see the notes after them.", "structure": {"cell": {"a": 3.237, "b": 11.065, "c": 8.641}, "sites": [["Hf", "4c", 0, 0.0636, 0.25], ["Hf", "8f", 0, 0.3665, 0.0637], ["Co", "4c", 0, 0.7473, 0.25], ["N", "4a", 0, 0, 0]], "relaxed_in": "r²SCAN", "starting_structure": "a calculated one, made by putting other elements into a structure from the Materials Project or the Crystallography Open Database and relaxing it with the learned potential PET-OMat"}, "values": {"magnetic_order": "ferromagnetic", "kind_of_order_is_decided_in_this_method": true, "net_moment_μB_per_formula_unit": 0.72, "magnetisation_T": 0.11, "site_moments_μB": {"Co": 0.98}, "spin_polarisation_at_fermi_level_percent": 8, "with_spin_orbit": {"sizes_of_spin_moments_μB": {"Co": 0.96}, "net_spin_moment_μB_per_formula_unit": 0.71}, "without_it_on_the_same_k_points": {"sizes_of_spin_moments_μB": {"Co": 0.97}, "net_spin_moment_μB_per_formula_unit": 0.71}, "list_of_orders": [{"order": "parallel spins", "energy_meV_per_magnetic_atom": 0}, {"order": "spins opposed in half of the Co–Co pairs at 4.61 Å and none at 5.76 Å", "energy_meV_per_magnetic_atom": 5.6}, {"order": "spins opposed in all of the Co–Co pairs at 4.61 Å and none at 5.76 Å", "energy_meV_per_magnetic_atom": 14.2}, {"order": "spins opposed in half of the Co–Co pairs at 4.61 Å and all at 5.76 Å", "energy_meV_per_magnetic_atom": 17.0}]}, "ground_state": {"method": "r²SCAN", "program": "dft", "energy_above_hull_meV_per_atom": 0}, "notes_on_the_results": {"notes": ["By their coarse meshes of k-points, the list's energies can be several meV off.", "This is the lowest state found from 12 collinear starts. The list's distances and energies, per Co, are from rougher runs with fewer k-points, on the structure relaxed from parallel spins. With the two compared states relaxed and with the full k-points, the best other state lies 4.4 meV per Co higher. The list leaves out further states, from +17.7 up."]}}